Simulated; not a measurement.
{"formula": "Y2ScAs2", "space_group": "P4/mbm", "property": "orbital make-up of the electronic states", "method": {"name": "r²SCAN, with Löwdin's projections of the states", "program": "our DFT code", "known_error": "In our tests on 61 crystals, our DFT code and VASP agreed within 0.05 eV on a centre and 1 point on a share nine times in ten, but another choice of orbitals often changes a share by 10 to 60% of itself, and typically moves a centre by 0.1 eV, or by 0.3 for an early metal's d and 0.7 for a metal's p."}, "notes": ["Our DFT code projects the states on free atoms' orbitals, made orthogonal by Löwdin's method, and our own script averages over energy, so counts and shares are approximate.", "A shell's centre is the mean energy of the middle 80% of its filled states, over all its element's atoms, and its marks are the means around their 10% and 90% points. Its count includes its share of the bonds, so a formally empty shell has one too.", "Energies are from the Fermi level, and states are counted down to −17 eV. A shell may have gaps between its marks, so its centre is a mean and needn't be a level. Weight in a distant band can pull a mark far out, and the centre too.", "Densities of states are of both spins, and are converged to about 5%, except beside narrow peaks and in dips. Those at the Fermi level are averaged over about 0.1 eV, so beside a steep edge they take in its tail.", "The rest of the states lies in shells that aren't named, such as most elements' outer s, or in no orbital, as between the atoms. Most metals' empty p shells aren't projected on, so their neighbours' counts and shares take in part of that weight.", "The d shells of Y and Sc are wide enough to take in part of the neighbours' states, so their weight in the filled states and at the Fermi level can be too high."], "caution": "The crystal's structure or ground state is in some doubt; see the notes after the results.", "values": {"filled_shells": {"Y 4d": {"electrons_per_atom": 2.2, "centre_eV": null, "lower_mark_eV": null, "upper_mark_eV": -0.4}, "Sc 3d": {"electrons_per_atom": 1.7, "centre_eV": -1.75, "lower_mark_eV": -5.5, "upper_mark_eV": -0.2}, "As 4s": {"electrons_per_atom": 1.5, "centre_eV": -11.42, "lower_mark_eV": -12.0, "upper_mark_eV": -10.2}, "As 4p": {"electrons_per_atom": 3.9, "centre_eV": -3.44, "lower_mark_eV": -4.9, "upper_mark_eV": -1.9}}, "states_at_the_fermi_level_per_eV_per_atom": 0.7, "mean_states_per_eV_per_atom_in_ranges_from_the_fermi_level": {"−1.5 to 0 eV": 0.41, "−0.3 to 0 eV": 0.5, "0 to 0.3 eV": 0.76, "0 to 1.5 eV": 0.75}, "shares_at_the_fermi_level_percent": {"Y 4d": 49, "Sc 3d": 39, "As 4p": 3, "the rest": 8}, "states_at_the_fermi_level_per_eV_per_atom_of_its_element": {"Y 4d": 0.86, "Sc 3d": 1.38, "As 4s": 0.006, "As 4p": 0.057}}, "structure": {"cell": {"a": 7.55, "c": 3.993}, "sites": [["Y", "4g", 0.1557, 0.6557, 0], ["Sc", "2b", 0, 0, 0.5], ["As", "4h", 0.3463, 0.8463, 0.5]], "relaxed_in": "r²SCAN", "starting_structure": "a calculated one from the Alexandria database"}, "ground_state": {"method": "r²SCAN", "program": "our DFT code", "energy_above_hull_meV_per_atom": 82, "magnetic_order": "ferromagnetic"}, "notes_on_the_results": {"notes": ["Part of Y 4d lies far down, among the s bands, which pull its lower mark down to −8.3 eV, and can pull its centre too, which comes out at −2.71 eV, so neither is given as a value.", "Within 1.5 eV of the Fermi level the density of states, per eV and atom and averaged over about 0.1 eV, is highest (0.95) at +1.15 eV. Within 1.5 eV of the Fermi level it is lowest (0.22) at −1.35 eV.", "The remaining notes are on the crystal's structure and ground state.", "DFT often gives a metal weak moments that the real one lacks, so this one's may not be real."]}, "run_times": {"this_property": ["Our DFT code, r²SCAN single point with density of states (10 atoms, 225 k-points, 1,377-point k-mesh for the density of states, spin-polarised): 39 s on 16 vCPUs (AMD EPYC)."]}}